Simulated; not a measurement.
{"formula": "ErVF6", "space_group": "Fm-3m", "property": "effective masses", "method": {"name": "r²SCAN+U without spin–orbit coupling or phonons, as the bare bands' conductivity masses, averaged over each edge's carriers at 300 K", "program": "Our DFT code and BoltzTraP2 26.3.1"}, "notes": ["The distance to the next band is the least at one k-point, among the states within 0.1 eV of the edge.", "The masses are averaged over magnetic domains.", "A density-of-states mass is that of one band with both spins which would hold as many carriers.", "Real 4f levels, which are left out, can lie within the gap, and then take the place of a band edge.", "The moments are held in their order, which a real crystal may have lost at 300 K. Another order, even of nearly the same energy, can halve or double a heavy mass.", "These masses can depend strongly on the U, and with the same U two codes differed by a quarter in one of our tests. Real carriers in such a crystal may hop as small polarons, which are left out.", "The remaining notes are on the crystal's structure and ground state.", "Er is calculated as trivalent, with its 4f electrons held in the core, so their moment and levels are left out. Its PAW file is pslibrary's, regenerated with an added f projector that was set by agreement with VASP.", "In our tests on five chlorides and bromides, the gap in r²SCAN with a U was up to 1.5 eV too narrow. We have tested no fluoride, whose gap may be several eV too narrow.", "r²SCAN+U can choose the wrong magnetic order, or give one to a crystal that really has none."], "caution": "Some of these results are doubtful; see the notes after them.", "structure": {"cell": {"a": 8.16}, "sites": [["Er", "4a", 0, 0, 0], ["V", "4b", 0.5, 0.5, 0.5], ["F", "24e", 0.2623, 0, 0]], "relaxed_in": "r²SCAN+U (U = 1 eV on V)", "starting_structure": "a calculated one from the Open Quantum Materials Database"}, "values": {"electron_mass_mₑ": 5.9, "electron_density_of_states_mass_mₑ": 2.9, "effective_density_of_conduction_states_at_300_K_per_cm3": 1.3e+20, "conduction_bottom_at": "Γ", "distance_to_the_next_conduction_band_of_its_spin_eV": 2.11, "distance_to_the_conduction_bottom_of_the_other_spin_eV": 1.23, "hole_mass_mₑ": 16, "hole_density_of_states_mass_mₑ": 15, "effective_density_of_valence_states_at_300_K_per_cm3": 1.5e+21, "valence_top_at": "X", "distance_to_the_next_valence_band_of_its_spin_eV": 0.0, "distance_to_the_valence_top_of_the_other_spin_eV": "over 3"}, "ground_state": {"method": "r²SCAN+U", "program": "our DFT code", "energy_above_hull_meV_per_atom": 52, "magnetic_order_without_4f_moments": "ferromagnetic", "kind_of_order_is_decided_in_this_method": false}, "notes_on_the_results": {"notes": ["Holes, whose edge lies at X: 15.7 mₑ in all directions. Their density-of-states mass, that of one band with both spins which would hold as many carriers as all their valleys do, is 15.0 mₑ. At the edge's own wavevector, the next band of its spin lies 0.19 eV lower. Among the states within 0.1 eV of the edge, that vertical distance falls to zero. The other spin's edge lies about 3.40 eV lower.", "The gap of these bands, 1.72 eV, is well under HSE06's, 3.53, but HSE06 can overstate the gaps of such compounds, so either may be the nearer.", "The remaining notes are on the crystal's structure and ground state.", "The magnetic order is undecided, since the lowest states are too close to rank with confidence.", "The gap depends on the order: in r²SCAN+U and on the same k-points, another state, with opposed spins and no net moment, has a gap that is 0.12 eV wider."], "on_the_method": {"known_error": "We have no test on magnets or on bands as narrow as its electrons' and holes', whose masses depend strongly on the functional and the U, and whose real carriers often hop as small polarons."}}, "run_times": {"this_property": ["Our DFT code, r²SCAN+U single point with band energies (8 atoms, 400 k-points, bands at 44 k-points, spin-polarised): 18 s on 4 vCPUs (AMD EPYC).", "Our DFT code, r²SCAN+U single point with band energies, 3 runs (8 atoms, 400 k-points, spin-polarised): from 9 s (bands at 269 k-points) to 12 s (bands at 320 k-points) on 16 vCPUs (AMD EPYC), summing to 31 s.", "BoltzTraP2, band interpolation and Boltzmann transport (8 atoms, 3 bands, 273 irreducible k-points): 5 s on 4 vCPUs (AMD EPYC).", "Together these used 9.8 vCPU-minutes."]}}